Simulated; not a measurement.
{"material": "amorphous La₇₆Sc₂₄ oxide", "nominal_atomic_percent": {"La": 30.4, "O": 60.0, "Sc": 9.6}, "how_its_cells_were_made": "The learned potential PET-MAD-S 1.6 cooled 6 melts of about 100 atoms (starting temperature 3800 to 4300 K) at 88 to 250 K/ps, with its pressure corrected to DFT's, to 45% of their starting temperature, and then to 300 K in a few ps. VASP, in r²SCAN+rVV10 without spin, then relaxed each glass's atoms and volume at 0 K. Springs kept the hot anions from pairing. So fast a quench leaves more disorder than a real glass has, and the composition may really crystallise or unmix.", "cell": "Number 4 of 6. One cell's values scatter about the glass's.", "atoms_in_the_cell": {"La": 31, "O": 60, "Sc": 9}, "structure": {"method": "A learned potential's quench, last relaxed in r²SCAN+rVV10 by our DFT code.", "cubic_cell_side_angstrom": 11.589, "positions_angstrom": {"La": [[7.16, 7.14, 8.69], [7.07, 7.01, 3.14], [4.16, 1.15, 5.91], [5.32, 9.52, 0.11], [3.2, 11.48, 9.11], [2.42, 9.18, 5.33], [9.45, 10.04, 9.35], [0.39, 0.09, 3.67], [7.03, 0.34, 3.45], [5.71, 3.49, 2.55], [3.3, 7.32, 2.46], [9.55, 9.4, 5.17], [11.01, 7.12, 3.03], [8.45, 4.4, 0.29], [7.31, 1.13, 11.52], [4.31, 5.73, 5.62], [1.49, 9.42, 0.12], [5.11, 5.75, 11.56], [6.16, 3.51, 9.03], [0.17, 7.8, 7.84], [1.08, 5.12, 11.44], [10.27, 4.52, 8.81], [3.48, 7.42, 8.99], [9.48, 10.18, 1.4], [8.93, 5.62, 5.74], [5.94, 9.23, 5.95], [8.92, 1.12, 6.49], [0.73, 1.48, 0.36], [2.66, 3.73, 8.33], [1.96, 3.6, 3.05], [9.78, 3.14, 3.18]], "O": [[4.79, 10.96, 7.29], [1.83, 9.81, 7.48], [4.19, 5.16, 9.37], [3.99, 5.07, 2.99], [11.57, 8.71, 9.96], [1.38, 5.98, 3.7], [3.33, 9.75, 1.77], [11.2, 0.53, 5.89], [7.17, 10.81, 1.33], [0.15, 2.55, 4.26], [3.32, 9.44, 10.21], [2.71, 3.43, 0.49], [7.69, 10.82, 5.57], [6.56, 1.68, 7.21], [10.55, 9.83, 7.3], [7.88, 2.4, 1.95], [10.31, 5.45, 11.08], [2.19, 6.9, 6.6], [9.56, 0.41, 11.33], [8.57, 2.92, 10.1], [7.14, 5.41, 10.29], [5.09, 10.95, 4.18], [3.97, 2.19, 9.44], [9.68, 6.98, 8.73], [11.59, 2.99, 10.26], [5.47, 7.7, 10.24], [4.42, 7.85, 4.51], [10.51, 2.28, 7.77], [8.47, 0.46, 8.77], [11.08, 4.51, 6.51], [0.17, 10.93, 1.33], [5.13, 7.34, 7.31], [4.75, 3.71, 6.87], [7.6, 4.68, 7.45], [9.35, 5.44, 3.38], [0.01, 7.61, 0.86], [5.43, 7.67, 1.58], [8.8, 8.63, 11.17], [1.9, 1.44, 7.33], [9.49, 11.49, 3.44], [7.28, 9.53, 8.25], [2.11, 1.31, 2.47], [8.51, 2.98, 5.17], [6.86, 5.3, 1.65], [0.03, 3.65, 1.66], [10.88, 7.09, 5.6], [2.66, 0.46, 11.28], [5.7, 11.55, 10.14], [0.46, 9.25, 4.12], [5.67, 2.2, 4.48], [4.95, 1.15, 1.69], [7.8, 7.76, 5.53], [1.03, 5.62, 9.1], [11.56, 0.05, 9.41], [9.02, 8.42, 2.99], [5.78, 3.17, 11.5], [2.08, 3.95, 5.79], [2.56, 11.38, 4.66], [6.45, 5.08, 4.69], [2.84, 6.81, 0.18]], "Sc": [[0.46, 11.33, 7.51], [6.54, 11.42, 8.32], [3.65, 11.51, 2.72], [10.14, 1.56, 9.67], [10.3, 7.42, 10.83], [0.92, 5.65, 5.64], [6.6, 3.4, 5.9], [0.38, 2.56, 6.24], [4.01, 2.03, 11.54]]}}, "density": {"method": "The volume that VASP's r²SCAN+rVV10 gave after the learned potential's quench.", "known_error": "It was 4% from the measured density (root mean square) in 45 oxide glasses and dense films.", "g_per_cm3": 6.05}, "thermal_conductivity": {"method": "Calculated by the harmonic theory of Allen and Feldman, in r²SCAN+rVV10 without spin, by our plane-wave PAW DFT code. That relaxed the cell's atoms again at its volume, to 0.003 eV/Å, and found its force constants by perturbation theory, at 500 eV and Γ. They were interpolated to 4×4×4 wavevectors, with the long-ranged forces of the Born charges. A mode's diffusivity sums its couplings to the others by the heat flux, and we gave that sum's delta function a Gaussian's standard deviation of 0.87 meV, which is four spacings of the lower half of the modes. The modes have Bose–Einstein statistics, and the structure is frozen at every temperature. Anharmonicity, the long free paths of sound waves, any electrons' heat and a film's interfaces are left out.", "known_error": "It usually reads low, and it failed its check on films. For about 55 bulk oxide glasses at room temperature, it gave a median 0.8 of the measured value, and 0.65 to 1.1 for eight in ten. About a quarter of those were measured as diffusivities, which we multiplied by our own heat capacities. For 19 oxide and nitride films the median was 0.8 too, but that range was 0.5 to 1.6, and it predicted the changes between one laboratory's films no better than assuming none. In–Zn and In–Ga–Zn oxides read 0.45 to 0.75, and no oxide of Hf or Zr could be checked. Other temperatures are nearly unchecked, and the cold values can be much lower still, as Si₃N₄'s was at 100 K.", "cautions": ["Some of these results are doubtful; see the notes after them."], "at_300_k_w_per_m_k": 0.825, "along_x_y_and_z_at_300_k_w_per_m_k": [0.773, 0.868, 0.833], "by_temperature_w_per_m_k": {"100 K": 0.475, "150 K": 0.624, "200 K": 0.721, "250 K": 0.784, "300 K": 0.825, "400 K": 0.873, "500 K": 0.898, "600 K": 0.912}, "notes_on_the_results": {"cautions": ["In this cell, the Bragg reflections are near or over our limit for a glass, so there may be some crystalline order.", "In this cell, some interpolated modes away from Γ are imaginary, and are left out."]}}, "dielectric_response": {"method": "Perturbation theory in r²SCAN+rVV10 by our DFT code, on a shifted 2×2×2 mesh, with the ions' part from the harmonic modes at Γ. One soft mode can dominate that part in a cell.", "known_error": "These weren't themselves checked against measurements. In 356 oxide cells both constants were a median 2% above those of a method in VASP, whose static constant erred by about 25% against measured oxides. That one was 1.6 to 1.8 times too high for five of nine films with much La or Zr, and only 0.4 to 0.6 of the four highest measured constants, those of Nb₂O₅, SrTa₂O₆, LaLuO₃ and a bismuth borate.", "electronic_dielectric_constant": 4.45, "static_dielectric_constant": 29.5, "mean_born_charges_e": {"La": 4.11, "O": -2.66, "Sc": 3.57}}, "notes_on_the_results": {"remarks": ["1 of the 6 melts showed Bragg peaks at first, and ended amorphous only when cooled again, faster."]}, "run_times": ["r²SCAN+rVV10 relaxation, perturbation theory with a field and Allen–Feldman sums in our DFT code (100 atoms): 470 s on 16 vCPUs (AMD EPYC)."]}